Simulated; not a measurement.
{"fragment": "SiIN(CH3)2", "formula": "SiC2H6NI", "face": "tetragonal WSi₂(112)", "about": "Part of a network of reactions for the thermal atomic layer deposition of WSi2 on itself. The slab was cut from the crystal at rev-vdW-DF2's lattice (a = 3.226, c = 7.858 Å), and is 8.4 Å thick, with its lowest 57% of atoms held and Si outermost. In rev-vdW-DF2 it had the lowest surface energy of 19 endings of 9 low-index faces that aren't polar, each in its smallest cell, at chemical potentials midway between those of the film's equilibria with its two neighbouring solids. In rev-vdW-DF2's tests of this slab with Cl, CO and an adatom, a finer k-mesh than the energies' moved an energy of adsorption by up to 0.005 eV (0.3%), a wider cell (where the site was the same) by 0.04 eV (2.4%), and more held layers by 0.09 eV (5.5%), where the percentages are of those energies' mean size. Its outer atoms shift off their symmetric places, in patterns that lie within 0.02 eV a cell of one another. The film is taken to be this form of the crystal, though it may grow in another, or be amorphous.", "method": "Plane-wave PAW DFT. rev-vdW-DF2 made the structures and vibrations, from starts that learned potentials proposed, and r²SCAN+rVV10, optB88-vdW and RPBE are single points on those structures. optB88-vdW is close kin to rev-vdW-DF2, so their agreement shows little, and RPBE has no dispersion, so it binds large fragments too weakly. A star marks what is adsorbed. Each fragment is alone in its cell on a clean face, where a film that grows is crowded and rough. Energies are electronic, with no zero-point energy unless they say so. The slab is W24Si60, with its lowest 48 atoms held, in a cell of 1.24 nm² by 25 Å, with a dipole correction. Its k-mesh is 2×2 shifted for structures and 3×3 for energies, which are extrapolated from a Gaussian smearing of 0.2 eV. Each energy had a search for lower electronic states. rev-vdW-DF2's also tested for a magnet, and the other methods have spin only where it found one. Free molecules and solids were relaxed in rev-vdW-DF2 too, in cells and meshes of their own, and each method has one cutoff for them and the slab. Atoms count as bonded within 1.22 times the sum of their covalent radii plus 0.1 Å, and hollows of different stacking aren't told apart. Wavenumbers are with the slab held still, so by the reduced mass the stretch of a bond to one of its atoms is too low, by up to about half where that atom is much the lighter.", "search": "The learned potential PET-MAD relaxed 112 starts, which were made by docking it at random sites. It then tried 96 changes to the lowest. Another learned potential relaxed 144 more starts. DFT relaxed 5 of the proposed structures.", "known_errors": ["Against 9 binding energies of H, O and small molecules on Ru, Rh and Ir, derived from measurements, the mean absolute error was 0.33 eV (29% of the mean size) in rev-vdW-DF2, 0.49 (43%) in r²SCAN+rVV10, 0.33 (29%) in optB88-vdW and 0.29 (25%) in RPBE. In rev-vdW-DF2, all of them were too strong. RPBE's error is mostly that of NH₃ and two alkanes, which it binds too weakly or not at all. In rev-vdW-DF2, 7 differences between them of over 0.2 eV (0.61 on average) were 25% off, and 100% had the right sign. So rev-vdW-DF2 missed our pass mark (0.2 eV and 25%, with differences under 50% off and 85% right in sign). Trends between faces are barely tested. No measured case had a halogen, a precursor or a large ligand, or was on Mo or a compound.", "A random 75 early fragments were searched again, about three times as hard and from another seed. In rev-vdW-DF2 that found a state over 0.1 eV lower (3% of a mean formation energy) in 6 of them, by at most 0.8 eV. The larger ones among them had had about 50 to 65 starts on PET-MAD, where later ones have 112."], "first_starts_that_became_something_else_on_PET-MAD": {"SiN(CH3)2* + I*": 10, "N(CH3)2* + I* + Si*": 1}, "formation_energy_eV": {"reaction": "2 CH4(g) + NH3(g) + SiH4(g) + HI(g) → SiIN(CH3)2* + 5 H2(g)", "rev-vdW-DF2": -0.64, "r²SCAN+rVV10": -0.52, "optB88-vdW": -0.63, "RPBE": 1.11, "range": "1.75 eV, 241% of their mean size (0.12 eV without RPBE)", "signs": "differ, but only by RPBE's"}, "in_rev-vdW-DF2": {"bonded": "N to 1 Si; Si to 2 Si and 1 W", "bonds_to_the_slab_Å": {"N5–Si(s)": [1.97], "Si10–Si(s)": [2.3, 2.66], "Si10–W(s)": [2.46]}, "own_bonds_Å": {"C1–N5": 1.49, "N5–C6": 1.49, "N5–Si10": 1.88, "Si10–I11": 2.51}, "bader_charge_e": -0.34, "bader_charges_e": {"C1": 0.28, "N5": -1.52, "C6": 0.28, "Si10": 0.89, "I11": -0.47}, "work_function_eV": {"clean": 4.63, "with_it": 3.98}, "d_band_centre_of_the_bonded_atoms_when_clean_eV": -0.31, "largest_move_of_a_slab_atom_Å": 0.51, "wavenumbers_cm-1": "29 39 84 97 148 174 208 220 242 268 340 349 411 474 537 879 1001 1073 1101 1142 1205 1382 1407 1418 1427 1438 1446 2930 2932 3003 3008 3015 3028", "poses_and_their_eV_above_it_on_the_structures_mesh": [["N to 1 Si; Si to 2 Si and 1 W", 0.0], ["N to 1 Si; Si to 4 Si and 1 W", 0.03], ["N to 1 Si; Si to 2 Si and 1 W", 0.21], ["Si to 1 Si and 1 W", 0.28]], "structure_Å": "C1 0.00 0.00 2.73; H2 1.07 0.20 2.88; H3 -0.53 0.02 3.70; H4 -0.12 -1.00 2.28; N5 -0.57 1.04 1.83; C6 -0.50 2.37 2.47; H7 0.55 2.60 2.72; H8 -1.10 2.37 3.39; H9 -0.88 3.14 1.78; Si10 -2.21 0.55 1.05; I11 -3.77 0.18 2.98; Si(s) 0.21 0.96 0.02; W(s) -1.83 -0.47 -1.15; Si(s) -2.81 2.21 -0.42"}, "doubts": ["Some of these results are doubtful; see the notes after them."], "notes_on_the_results": {"doubts": ["In DFT 1 of its 5 starts didn't stay whole, and the lowest of those became N(CH3)2* + I* + Si*, so this minimum may be a high and short-lived one, whose energy is no guide to how strongly the face binds it."]}, "run_times": ["a search for a fragment's poses with the learned potential PET-MAD (95 atoms): 558 s on 16 vCPUs (AMD EPYC).", "relaxations with a learned potential, and not DFT (95 atoms): 26 s on one shared H100.", "rev-vdW-DF2 relaxation of a slab, 6 runs (84 to 95 atoms): 26 to 487 s each on 16 vCPUs (AMD EPYC, Intel Xeon).", "rev-vdW-DF2 single point on a slab, with a search for lower electronic states, 4 runs (84 to 95 atoms): 16 to 414 s each on 16 vCPUs (AMD EPYC, Intel Xeon).", "r²SCAN+rVV10 single point on a slab, with a search for lower electronic states, 2 runs (84 to 95 atoms): 82 to 123 s each on 16 vCPUs (AMD EPYC).", "optB88-vdW single point on a slab, with a search for lower electronic states, 2 runs (84 to 95 atoms): 29 to 145 s each on 16 vCPUs (AMD EPYC, Intel Xeon).", "RPBE single point on a slab, with a search for lower electronic states, 2 runs (84 to 95 atoms): 19 to 52 s each on 16 vCPUs (AMD EPYC, Intel Xeon).", "rev-vdW-DF2 force constants of an adsorbate by finite differences in the DFT code, 2 runs (95 atoms): 359 to 1,216 s each on 16 vCPUs (AMD EPYC, Intel Xeon)."]}